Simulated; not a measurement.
{"formula": "SrCaTi2O6", "space_group": "Cmcm", "property": "dielectric response", "method": {"name": "r²SCAN perturbation theory, at 0 K", "program": "dft", "known_error": "In our tests against measurements, in r²SCAN, electronic permittivities over 5, in transition metals' compounds, were typically 16% too high (12 crystals)."}, "notes": ["The indices and the reflectance, at normal incidence, hold well below the gap and above the vibrations, and the polarisability is by Clausius and Mossotti's relation. A single permittivity is a mean over directions, and the single index and the reflectance follow from the mean electronic permittivity. The principal indices are listed lowest first, and the birefringence is their spread.", "Tensors have x along a and y in the plane of a and b, and a Born tensor is that of the atom at its site's listed position, with a row for each direction of the field. An element's sites are numbered in the structure's order.", "The listed frequencies are harmonic, at Γ and transverse, with each degenerate set given once, and a negative one is imaginary. Stability away from Γ wasn't calculated.", "The remaining notes are on the crystal's structure and ground state.", "The gap in r²SCAN is typically 20 to 30% too narrow, by our tests."], "structure": {"cell": {"a": 7.717, "b": 7.737, "c": 7.742}, "sites": [["Sr", "4c", 0, 0.0093, 0.25], ["Ca", "4c", 0, 0.5115, 0.25], ["Ti", "8d", 0.25, 0.25, 0], ["O", "8e", 0.2229, 0, 0], ["O", "8f", 0, 0.2815, 0.0389], ["O", "8g", 0.2105, 0.7424, 0.25]], "relaxed_in": "r²SCAN", "starting_structure": "a calculated one from the Materials Project"}, "values": {"static_permittivity": null, "electronic_permittivity": 5.66, "ionic_permittivity": null, "refractive_index": 2.38, "principal_refractive_indices": [2.367, 2.372, 2.398], "birefringence": 0.031, "reflectance_below_the_gap": 0.167, "electronic_polarisability_Å3_per_formula_unit": 16.8, "static_permittivity_tensor": null, "electronic_permittivity_tensor": [[5.6, 0, 0], [0, 5.75, 0], [0, 0, 5.63]], "born_charges_e": [{"site": "Sr", "mean": 2.47, "tensor": [[2.54, 0, 0], [0, 2.38, 0], [0, 0, 2.5]]}, {"site": "Ca", "mean": 2.49, "tensor": [[2.32, 0, 0], [0, 2.7, 0], [0, 0, 2.44]]}, {"site": "Ti", "mean": 7.0, "tensor": [[6.87, -0.41, -0.48], [0.37, 7.19, -0.03], [0.53, -0.1, 6.94]]}, {"site": "O1", "mean": -3.2, "tensor": [[-1.93, 0, 0], [0, -5.71, -0.02], [0, -0.05, -1.95]]}, {"site": "O2", "mean": -3.13, "tensor": [[-5.41, 0, 0], [0, -2.02, -0.05], [0, -0.05, -1.96]]}, {"site": "O3", "mean": -3.15, "tensor": [[-1.96, -0.06, 0], [0.05, -1.99, 0], [0, 0, -5.49]]}], "infrared_active_frequencies_cm-1": [-112, -72, 63, 91, 124, 135, 135, 180, 182, 202, 212, 262, 271, 278, 297, 299, 300, 336, 418, 428, 483, 491, 501, 524, 528, 536, 553], "permittivity_that_each_adds": null, "other_optical_frequencies_cm-1": [27, 38, 94, 115, 130, 153, 162, 168, 177, 183, 206, 208, 228, 333, 340, 347, 350, 439, 445, 450, 454, 458, 483, 483, 484, 491, 506, 742, 792, 823], "highest_polar_longitudinal_frequency_cm-1": 787}, "ground_state": {"method": "r²SCAN", "program": "dft", "energy_above_hull_meV_per_atom": 15, "magnetic_order": "none"}, "notes_on_the_results": {"notes": ["The static permittivity is too unsure to count as a result. A vibration at Γ is imaginary, at 112i cm⁻¹, so in r²SCAN the crystal would distort, unless zero-point motion or heat holds it. The ions' response holds only at a minimum. Moving the atoms along the vibration at 112i cm⁻¹ would lower the space group to Ama2. From the electrons and the real vibrations alone, the static permittivity would be 16.2 along a, 655 along b and 28.5 along c, with a mean of 233. That leaves out a polar vibration that came out imaginary or at zero, so a real crystal's value may be far higher for a field along that vibration's dipole.", "The lowest optical vibration's kinetic energy is 52% O and 41% Ti, and the highest one's 100% O.", "By site, the lowest vibration's kinetic energy is 41% Ti, 22% O2, 20% O1 and 11% O3.", "The structure's symmetry forbids piezoelectricity."]}, "run_times": {"this_property": ["r²SCAN DFPT Γ-point phonons, permittivity and Born charges with their ground state (20 atoms, 72 k-points, further k-points of its own for the field's response): 51 s on 16 vCPUs (AMD EPYC)."]}}